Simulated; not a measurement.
{"formula": "KPdNpTe3", "space_group": "P2_1/m", "property": "band gap", "method": {"name": "HSE06, without phonons or spin–orbit coupling", "program": "dft", "known_error": "In our tests HSE06 left no gap in two magnets that are measured to have one of about 1 eV or more."}, "notes": ["The calculation keeps the crystal's symmetry, so it could miss a gap that needs orbitals or charges to order, or atoms to pair.", "The remaining notes are on the crystal's structure and ground state.", "A partly filled 5f shell has several states in r²SCAN, and a calculation can end in one that is up to 0.1 eV per atom above the lowest, with another gap and another ranking of the magnetic orders. In our tests, r²SCAN's volumes for metals with moments on uranium, plutonium or americium ran from 6% too small to 15% too large.", "The ground state's moments on neptunium are the spins alone, without the orbital moments that spin–orbit coupling brings. The real moments on neptunium, and their order, may be quite different, and in many such metals they vanish.", "DFT can miss strong correlation in the 5f bands of neptunium, so the real states at the Fermi level may be quite different.", "r²SCAN+rVV10 can give a metal moments that are too large, or that the real one lacks, and can choose the wrong order."], "values": {"band_gap_eV": 0.0}, "structure": {"cell": {"a": 9.473, "b": 4.391, "c": 10.115, "beta": 109.66}, "sites": [["K", "2e", 0.2063, 0.25, 0.2443], ["Pd", "2e", 0.09, 0.25, 0.5907], ["Np", "2e", 0.6865, 0.25, 0.1535], ["Te", "2e", 0.099, 0.25, 0.8671], ["Te", "2e", 0.5411, 0.25, 0.8294], ["Te", "2e", 0.7926, 0.25, 0.4762]], "relaxed_in": "r²SCAN+rVV10", "starting_structure": "a calculated one from the Alexandria database"}, "ground_state": {"method": "r²SCAN+rVV10", "program": "dft", "energy_above_hull_meV_per_atom": 103, "band_gap_eV": 0.0, "band_gap_with_spin_orbit_eV": 0.0, "magnetic_order": "antiferromagnetic"}, "run_times": {"this_property": ["HSE06 single point with band energies, 4 runs (24 atoms, 15 k-points, bands at 12 k-points, spin-polarised): 39 to 97 min each on 32 vCPUs (Intel Xeon), summing to 3.9 h.", "PBEsol+U single point, 3 runs (24 atoms, 6 k-points, spin-polarised): 48 s to 21 min each on 4 vCPUs (Intel Xeon), summing to 23 min.", "PBEsol+U search for the lowest filling of the orbitals (24 atoms, 6 k-points, spin-polarised, light settings): 4.1 min on 16 vCPUs (Intel Xeon).", "Together these used 126 vCPU-hours."]}}